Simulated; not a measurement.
{"formula": "Pd5TeSe8", "space_group": "Cm", "property": "Bader charges", "method": {"name": "r²SCAN, with Bader's analysis of the density", "program": "our DFT code", "known_error": "In our tests on over 100 crystals, our DFT code's and VASP's mean charges of an element differed by 0.01 e in the median, and by about 0.3 e at most, in perchlorates, where our DFT code's match a calculation with all the electrons."}, "notes": ["Sites are numbered by element in the order of the structure's list, and are given only where an element's atoms differ by 0.05 e or more.", "A Bader charge is not an oxidation state: in a salt it's usually smaller, and in an alloy it also counts how the atoms share the space.", "Our own script averages the atoms' charges, and gives any maximum of the density on a bond between two like atoms of a non-metal or metalloid to those atoms.", "Electrons between the atoms, as in an electride, count as an atom's unless the density has a maximum there.", "The values leave out spin–orbit coupling."], "values": {"mean_charges_e": {"Pd": 0.27, "Te": 0.2, "Se": -0.19}, "charges_of_unlike_sites_e": {"Pd1": 0.24, "Pd2": 0.28, "Pd3": 0.29, "Pd4": 0.29, "Pd5": 0.24, "Se1": -0.28, "Se2": -0.12, "Se3": -0.19, "Se4": -0.15, "Se5": -0.18, "Se6": -0.23, "Se7": -0.18, "Se8": -0.21}, "mean_basin_volumes_Å3": {"Pd": 16.0, "Te": 36.1, "Se": 23.9}}, "structure": {"cell": {"a": 19.533, "b": 3.711, "c": 8.765, "beta": 104.24}, "sites": [["Pd", "2a", 0, 0, 0], ["Pd", "2a", 0.037, 0, 0.3513], ["Pd", "2a", 0.3392, 0, 0.0033], ["Pd", "2a", 0.6357, 0, 0.6841], ["Pd", "2a", 0.6805, 0, 0.0382], ["Te", "2a", 0.8376, 0, 0.5973], ["Se", "2a", 0.1041, 0, 0.8741], ["Se", "2a", 0.1613, 0, 0.5131], ["Se", "2a", 0.255, 0, 0.176], ["Se", "2a", 0.4263, 0, 0.8305], ["Se", "2a", 0.5096, 0, 0.5208], ["Se", "2a", 0.5748, 0, 0.1866], ["Se", "2a", 0.7694, 0, 0.8293], ["Se", "2a", 0.9099, 0, 0.1652]], "relaxed_in": "r²SCAN", "starting_structure": "a calculated one from the Alexandria database"}, "ground_state": {"method": "r²SCAN", "program": "our DFT code", "energy_above_hull_meV_per_atom": 103, "magnetic_order": "none"}, "run_times": {"this_property": ["Our DFT code, r²SCAN single point with Bader charges (14 atoms, 360 k-points): 45 s on 16 vCPUs (Intel Xeon)."]}}